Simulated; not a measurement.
{"formula": "Mg2Pd9Zn", "space_group": "P4/mmm", "property": "optical response and colour of a metal", "method": {"name": "r²SCAN", "program": "dft", "known_error": "In our tests on 21 metals, its reflectance near 633 nm missed the measured one by 4 percentage points in the median, but by 19 to 28 in copper, TiN and AuAl₂, and in an earlier test by 38 in VN."}, "notes": ["The spectrum is that of independent particles, without local fields or spin–orbit coupling. The free electrons' damping isn't calculated, but taken as 0.1 eV. The transitions between bands are smeared by 0.1 eV, and their lifetimes, which would smooth peaks and dips, are left out.", "A reflectance is a flat surface's at normal incidence, and the colour is that of its mirror reflection in daylight. They and ε are means over polarisations. The film is free-standing and has that mean ε, and the sunlight is AM1.5G. The sphere is far smaller than the wavelength, and a value for a range is a mean over photon energy. The dip is the lowest clear local minimum from 390 to 750 nm, and its place is only rough.", "The lowest plasmon is taken as the first energy at which ε₁ rises through zero with an ε₂ under 2, or under 5 if that zero is sharp."], "values": {"unscreened_plasma_energy_of_free_electrons_eV": 5.21, "least_unscreened_plasma_energy_over_polarisations_eV": 5.0, "polarisation_of_plasmon_and_onset": "none, as they are those of the mean ε", "lowest_plasmon_eV": null, "interband_onset_eV": null, "reflectance_percent": {"450 nm": 62, "550 nm": 59, "633 nm": 59, "650 nm": 60}, "permittivity_at_633_nm": {"ε1": -6.2, "ε2": 17}, "dip_in_reflectance": {"wavelength_nm": 510, "reflectance_percent": 58}, "interband_ε2": {"0.5 eV": 94, "0.75 eV": 54, "1 eV": 24, "1.25 eV": 17, "1.5 eV": 17, "2 eV": 17, "3 eV": 9.9, "5 eV": 4.6}, "plasmonic_quality_−ε1/ε2_at_633_nm": 0.37, "colour_CIELAB": {"L*": 81, "a*": 1, "b*": -2, "C*": 3}, "sunlight_absorbed_by_an_opaque_piece_percent": 31, "daylight_through_a_10_nm_film_percent": 25, "width_of_hyperbolic_range_eV": 0.0, "absorption_of_a_small_sphere_in_water_um2_per_um3": {"400 to 700 nm": 17, "700 to 1350 nm": 5.1}, "mean_interband_ε2_from_800_to_2500_nm": 36}, "structure": {"cell": {"a": 3.91, "c": 11.747}, "sites": [["Mg", "2g", 0, 0, 0.3306], ["Pd", "1c", 0.5, 0.5, 0], ["Pd", "2e", 0, 0.5, 0.5], ["Pd", "2h", 0.5, 0.5, 0.3318], ["Pd", "4i", 0, 0.5, 0.1621], ["Zn", "1a", 0, 0, 0]], "relaxed_in": "r²SCAN", "starting_structure": "a calculated one from the Alexandria database"}, "ground_state": {"method": "r²SCAN", "program": "dft", "energy_above_hull_meV_per_atom": 27, "magnetic_order": "none"}, "notes_on_the_results": {"notes": ["The free electrons' plasma energy is 5.21 eV (5.3 across c and 5.0 along c). The mean ε₁ first rises through zero at 7.25 eV, but with an ε₂ of 2.5 that is too damped to count as a plasmon. With such a loss a zero counts only if its width is under a fifth of its energy, and this one's width is 5.58 eV. The mean ε has no plasmon up to 24 eV.", "Up to 8 eV, the mean ε₂ of the transitions between bands has a local peak of 7.5 at 4.4 eV. It is already over 1 at 0.3 eV, the lowest energy that is looked at, so no onset is given.", "Between 0.5 and 5 eV, a small sphere of it in water absorbs with its most prominent peak at 3.96 eV, where its cross-section for each volume is 71 μm² per μm³ and ε is −2.4 + 5.7i. By 5 eV that cross-section has risen further, to 111. The sphere's plasmon needs ε₁ near −3.5 and a small ε₂.", "From 7.23 eV to 7.30 eV, ε₁ is negative for one polarisation and positive for another. But to count as hyperbolic it has to be larger in size than ε₂ in both, and no such range is 0.05 eV wide. Within that stretch it comes nearest at 7.27 eV, where ε is 0.04 + 2.5i across c and −0.04 + 2.6i along c."]}, "run_times": {"this_property": ["r²SCAN single point with independent-particle optics (12 atoms, 324 k-points, 162-point k-mesh for the optics, 199 bands, k·p interpolation between the k-points): 2.7 min on 4 vCPUs (AMD EPYC)."]}}